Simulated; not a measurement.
{"formula": "ZnTiN2", "space_group": "Pna2_1", "property": "piezoelectric response", "method": {"name": "r²SCAN, from the Berry phases and stresses of strained cells, the Born charges and the vibrations at Γ, at 0 K", "program": "dft", "known_error": "In our tests of r²SCAN on three crystals like wurtzite, d₃₃ was 2 to 20% from the measured one, and a soft crystal's coefficients, or those whose electrons' and atoms' parts largely cancel, can be much further off."}, "notes": ["The coefficients are the independent ones of one domain, in Voigt's notation, with x along a and y in the plane of a and b. e is for a held strain, and d for a free crystal. Both change sign in the inverted crystal.", "The remaining notes are on the crystal's structure and ground state.", "The gap in r²SCAN is typically 20 to 30% too narrow, by our tests."], "caution": "The crystal's structure or ground state is in some doubt; see the notes after the results.", "structure": {"cell": {"a": 5.653, "b": 6.525, "c": 5.189}, "sites": [["Zn", "4a", 0.0867, 0.124, 0], ["Ti", "4a", 0.0835, 0.6258, 0.0008], ["N", "4a", 0.0709, 0.6147, 0.6301], ["N", "4a", 0.0896, 0.1349, 0.6058]], "relaxed_in": "r²SCAN", "starting_structure": "a calculated one from the Materials Project"}, "values": {"largest_longitudinal_e_C_per_m2": 0.89, "largest_longitudinal_d_pC_per_N": 7.0, "largest_shear_d_pC_per_N": 7.7, "size_of_hydrostatic_d_pC_per_N": 1.3, "largest_longitudinal_g_mV_m_per_N": 45.4, "largest_thickness_coupling_k2_percent": 2.3, "largest_shear_thickness_coupling_k2_percent": 2.5, "largest_clamped_film_e31f_C_per_m2": 0.78, "largest_harvesting_figure_GPa": 4.1, "e_C_per_m2": {"e15": -0.05, "e24": 0.0, "e31": 0.3, "e32": 0.16, "e33": -0.89}, "d_pC_per_N": {"d15": -0.9, "d24": 0.0, "d31": 3.1, "d32": 2.6, "d33": -7.0}, "elastic_constants_GPa": {"C11": 264, "C12": 139, "C13": 127, "C22": 254, "C23": 132, "C33": 231, "C44": 64.3, "C55": 59.4, "C66": 64.3}}, "ground_state": {"method": "r²SCAN", "program": "dft", "energy_above_hull_meV_per_atom": 0, "magnetic_order": "none"}, "notes_on_the_results": {"notes": ["The longitudinal e is largest in size along c, at −0.89 C/m². Of that, +1.52 comes from the electrons with the atoms held, and −2.41 from the atoms' shifts.", "A plate's most nearly longitudinal thickness vibration has a coupling k² of up to 2.3%, with the plate's normal along c. Along it, the static permittivity with the cell held is 16.6, and the stiffness against stretching is 231 GPa. A shear thickness vibration's k² is up to 2.5%, with the normal along (x, y, z) = (0.59, 0.00, 0.80). Its motion is along (x, y, z) = (0.78, 0.00, −0.62), with an e of 0.46 C/m² in size and a stiffness at zero field of 60.0 GPa. The static permittivity along that normal is 15.8.", "In a film that its substrate holds in the plane, the transverse coefficient e₃₁,f, which is the charge on its faces for a stretch in the plane, is up to 0.78 C/m² in size, with the film's normal along c. With that normal, e₃₁,f is +0.78 C/m² for a stretch along (x, y, z) = (1.00, 0.00, 0.00), against +0.67 for one across that. Of the +0.78, −1.56 comes from the electrons with the atoms held, and +2.34 from the atoms' shifts. The harvesting figure e₃₁,f²/ε is up to 4.1 GPa, with the normal along c, where the film's relative permittivity is 17.0.", "In size, the largest longitudinal d is 7.0 pC/N, along c. The largest voltage coefficient g of a plate with electrodes on its faces, which is d over the free crystal's permittivity, both along its normal, is 45.4 mV m/N, along c. The largest shear coefficient of any cut is 7.7 pC/N in size, with the field along (x, y, z) = (0.59, 0.00, 0.81), and the shear in a plane that contains the field. The hydrostatic coefficient, which is the polarisation that an equal pressure on all sides gives, is 1.3 pC/N in size. For a field along the polar axis, in whichever sense gives the larger result, the least of the three principal strain coefficients is −3.1 pC/N.", "The remaining notes are on the crystal's structure and ground state.", "Only estimates put some other structures of this formula higher, so one may still be lower. They rest partly on a stored DFT result in the DFT code's r²SCAN, and partly on a structure that a learned potential relaxed, and DFT didn't."]}, "run_times": {"this_property": ["r²SCAN DFPT Γ-point phonons, permittivity and Born charges with their ground state (16 atoms, 48 k-points, further k-points of its own for the field's response): 41 s on 16 vCPUs (AMD EPYC).", "r²SCAN single point with Berry-phase polarisation, 7 runs (16 atoms, 100 k-points): 18 to 34 s each on 4 vCPUs (AMD EPYC), summing to 2.9 min.", "Together these used 23 vCPU-minutes."]}}